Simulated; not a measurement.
{"formula": "Sr2Ir4ZnGa3", "space_group": "P-4m2", "property": "optical response and colour of a metal", "method": {"name": "r²SCAN", "program": "dft", "known_error": "In our tests on 21 metals, its reflectance near 633 nm missed the measured one by 4 percentage points in the median, but by 19 to 28 in copper, TiN and AuAl₂, and in an earlier test by 38 in VN."}, "notes": ["The spectrum is that of independent particles, without local fields or spin–orbit coupling. The free electrons' damping isn't calculated, but taken as 0.1 eV. The transitions between bands are smeared by 0.1 eV, and their lifetimes, which would smooth peaks and dips, are left out.", "A reflectance is a flat surface's at normal incidence, and the colour is that of its mirror reflection in daylight. They and ε are means over polarisations. The film is free-standing and has that mean ε, and the sunlight is AM1.5G. The sphere is far smaller than the wavelength, and a value for a range is a mean over photon energy.", "The lowest plasmon is taken as the first energy at which ε₁ rises through zero with an ε₂ under 2, or under 5 if that zero is sharp. The strongest peak of energy loss can lie far higher. Over 8 eV ε₁ often grazes zero, so the plasmon can be many eV wide, and another zero could have counted. Its energy hasn't been tested against measurement."], "structure": {"cell": {"a": 4.298, "c": 10.235}, "sites": [["Sr", "2g", 0, 0.5, 0.2458], ["Ir", "1a", 0, 0, 0], ["Ir", "1b", 0.5, 0.5, 0], ["Ir", "2g", 0, 0.5, 0.6287], ["Zn", "1c", 0.5, 0.5, 0.5], ["Ga", "1d", 0, 0, 0.5], ["Ga", "2g", 0, 0.5, 0.8748]], "relaxed_in": "r²SCAN", "starting_structure": "a calculated one from the Alexandria database"}, "values": {"unscreened_plasma_energy_of_free_electrons_eV": 3.34, "least_unscreened_plasma_energy_over_polarisations_eV": 2.29, "polarisation_of_plasmon_and_onset": "across c", "lowest_plasmon_eV": 13.57, "interband_onset_eV": null, "reflectance_percent": {"450 nm": 55, "550 nm": 57, "633 nm": 56, "650 nm": 57}, "permittivity_at_633_nm": {"ε1": -1.2, "ε2": 22}, "interband_ε2": {"0.5 eV": 62, "0.75 eV": 41, "1 eV": 32, "1.25 eV": 22, "1.5 eV": 25, "2 eV": 22, "3 eV": 13, "5 eV": 4.8}, "plasmonic_quality_−ε1/ε2_at_633_nm": 0.05, "colour_CIELAB": {"L*": 80, "a*": -1, "b*": 2, "C*": 2}, "sunlight_absorbed_by_an_opaque_piece_percent": 42, "daylight_through_a_10_nm_film_percent": 22, "width_of_hyperbolic_range_eV": 0.0, "absorption_of_a_small_sphere_in_water_um2_per_um3": {"400 to 700 nm": 16, "700 to 1350 nm": 5.3}, "mean_interband_ε2_from_800_to_2500_nm": 34}, "ground_state": {"method": "r²SCAN", "program": "dft", "energy_above_hull_meV_per_atom": 45, "magnetic_order": "none"}, "notes_on_the_results": {"notes": ["The free electrons' plasma energy is 3.34 eV (3.8 across c and 2.3 along c). The plasmon is given for light polarised across c, where the crystal conducts best. That polarisation's ε₁ first rises through zero at 1.27 eV, but with an ε₂ of 18 that is too damped to count as a plasmon. The lowest zero that is sharp, or has little loss, is the plasmon at 13.57 eV.", "For light polarised across c, the ε₂ of the transitions between bands is already over 1 at 0.3 eV, the lowest energy that is looked at, so no onset is given. A clear window, in which it stays under 1 just above the plasmon, is looked for only where the plasmon lies under 5 eV.", "At 633 nm, by axis, ε is 0.89 + 22i across c and −5.3 + 23i along c. Depending on the polarisation, it reflects 55% across c and 60% along c, a contrast of 6 points by the unrounded values.", "The absorption of a small sphere of it in water has no strong, clear peak between 0.5 and 5 eV, but rises to 88 μm² per μm³ by 5 eV. The sphere's plasmon needs ε₁ near −3.5 and a small ε₂.", "From 0.47 eV to 1.27 eV, ε₁ is negative for one polarisation and positive for another, and that is the widest of several such stretches. But to count as hyperbolic it has to be larger in size than ε₂ in both, and no such range is 0.05 eV wide. Within that stretch it comes nearest at 0.78 eV, where ε is −13 + 43i across c and 9.3 + 44i along c."]}, "run_times": {"this_property": ["r²SCAN single point with independent-particle optics (10 atoms, 294 k-points, 147-point k-mesh for the optics, 157 bands, k·p interpolation between the k-points): 1.8 min on 4 vCPUs (AMD EPYC)."]}}